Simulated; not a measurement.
{"formula": "BaSn2Cl6", "space_group": "C2/m", "property": "band gap", "method": {"name": "HSE06, without phonons or spin–orbit coupling, but for the values that name the coupling", "program": "dft", "known_error": "In our tests on 31 oxides and halides of Zn, Cd, Ga, In, Ge, Sn or Sb, HSE06's gap was nearly always narrower than the measured one, by 0.55 eV on average."}, "notes": ["HSE06's band edges were sought on its k-mesh, at points where the ground state's bands lie at or near their edges, and where its own levels pointed to a narrower gap. So a place that symmetry doesn't fix is usually taken from those bands, and is only rough.", "The change that spin–orbit coupling makes to the gap is from HSE06 made self-consistent with it.", "If this is a halide perovskite, its gap with the coupling is far too narrow: in our tests by 0.5 eV with germanium, and in static cubic cells by 1.1 to 2.1 with tin and 1.5 with lead.", "Coordinates of k are in the reciprocal axes of the conventional cell."], "caution": "The crystal's structure or ground state is in some doubt; see the notes after the results.", "structure": {"cell": {"a": 11.079, "b": 5.437, "c": 9.778, "beta": 114.28}, "sites": [["Ba", "2a", 0, 0, 0], ["Sn", "4i", 0.2201, 0, 0.6545], ["Cl", "4i", 0.0012, 0, 0.6789], ["Cl", "4i", 0.2889, 0, 0.293], ["Cl", "4i", 0.3329, 0, 0.9476]], "relaxed_in": "r²SCAN+rVV10", "starting_structure": "a calculated one from the Alexandria database"}, "values": {"band_gap_eV": 3.98, "gap_type": "indirect, but nearly direct", "valence_top_at": "near k = (0.07, 0.45, −0.51)", "conduction_bottom_at": "near k = (0, 0.41, 0.49)", "least_direct_gap_eV": 4.0, "least_direct_gap_at": "near k = (0, 0.41, 0.49)", "band_gap_with_spin_orbit_eV": 3.92, "least_direct_gap_with_spin_orbit_eV": 3.94}, "ground_state": {"method": "r²SCAN+rVV10", "program": "dft", "energy_above_hull_meV_per_atom": 49, "band_gap_eV": 3.48, "band_gap_with_spin_orbit_eV": 3.42, "magnetic_order": "none"}, "notes_on_the_results": {"notes": ["At their nearest, the two edges' k-points lie 0.06 Å⁻¹ apart.", "The remaining notes are on the crystal's structure and ground state.", "The crystal's relaxation moved far from the starting structure."]}, "run_times": {"this_property": ["HSE06 single point with band energies, 2 runs (9 atoms): 13 s (15 k-points, bands at 2 k-points) and 19 s (24 k-points, bands at 7 k-points) on 16 vCPUs (AMD EPYC).", "HSE06+SOC single point with band energies (9 atoms, 15 k-points, bands at 2 k-points): 64 s on 16 vCPUs (AMD EPYC).", "Together these used 26 vCPU-minutes."]}}